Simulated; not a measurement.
{"formula": "Sr2CaMoO6", "space_group": "P2_1/c", "property": "point defect", "of": {"defect": "Sr on Ca's site"}, "method": {"name": "HSE06 supercell at one k-point, with the atoms held where r²SCAN left them after a search in PBEsol, and corrected for its size", "program": "VASP 6.6.1, with our DFT code for the band gap and the permittivities, and pydefect 0.10.1 for the correction", "known_error": "This sort of defect wasn't checked systematically, but donors' levels deeper than 0.1 eV were 0.3 eV from measured ones on average, and anion vacancies' 0.5 eV."}, "notes": ["Charges from +2 to −2 were calculated, in a supercell of 80 atoms whose images lie 11.5 Å apart. There, at one mean-value k-point, away from Γ, VASP relaxed 17 defect structures with PBEsol, and then, with r²SCAN, the best at each charge that the defect held. A relaxation stops, often at its first step in the second functional, once it is predicted to gain under 4 meV more in the first or 8 meV in the second, and that gain is counted. One that runs out of steps may have up to 50 meV left. The size correction (after Kumagai and Oba) uses a static permittivity of 21 to 25 by axis.", "An electron that might trap itself beside it wasn't sought. This Sr has no valence electron left to give once the defect's charge is 0, so at +2 the further holes are on the host's atoms. Only the nearest neighbours are listed, so longer bonds may be left out.", "In such a compound of Mo, HSE06's gap may be too wide as well as too narrow, and the levels' depths err with it.", "The remaining notes are on the crystal's structure and ground state.", "The gap in r²SCAN is typically 20 to 30% too narrow, by our tests."], "caution": "Some of these results are doubtful; see the notes after them.", "values": {"host_band_gap_eV": 3.78, "stable_charges": null, "transition_levels": [{"charges": "+2/0", "above_valence_band_eV": null, "below_conduction_band_eV": null}]}, "structure": {"cell": {"a": 5.749, "b": 5.871, "c": 9.979, "beta": 124.98}, "sites": [["Sr", "4e", 0.2583, 0.044, 0.7486], ["Ca", "2a", 0, 0, 0], ["Mo", "2d", 0.5, 0, 0.5], ["O", "4e", 0.191, 0.0268, 0.2733], ["O", "4e", 0.2714, 0.687, 0.04], ["O", "4e", 0.3644, 0.2322, 0.0475]], "relaxed_in": "r²SCAN", "starting_structure": "a measured one from the Crystallography Open Database"}, "ground_state": {"method": "r²SCAN", "program": "our DFT code", "energy_above_hull_meV_per_atom": 0, "magnetic_order": "none"}, "notes_on_the_results": {"notes": ["VASP then ran HSE06 on three of the defect's structures and on the perfect cell, with the atoms held. Those are the states that were stable in r²SCAN or might become so, and the hybrid hasn't tested any other charge. The valence-band top is the perfect cell's highest level, moved by r²SCAN's step from its k-point to the true top, and the gap of 3.8 eV is HSE06's by our DFT code.", "The study in r²SCAN has these doubts. A hole traps itself beside it by 1.03 eV, and in the perfect crystal by 0.89 eV, so the defect hardly binds it, and the energy and levels at a charge of +1 aren't counted. Whether a charge more positive than 0 is stable isn't known, since that turns on an energy that this method can't give. The hybrid ran only on its structures, so a level beside a charge of +1 isn't settled here either.", "As the Fermi level rises through the gap, the defect's charge seems to go from +2 to 0. (+2/0) isn't settled, and came out 1.05 eV above the valence-band top and 2.73 eV below the conduction-band bottom. It takes more than one electron at once (negative U), and there the charge +1 lies 0.17 eV higher. No negative state was found to be stable in the gap.", "Counting from the valence-band top, the study from r²SCAN's energies, in the same gap, has (+2/+1) unsettled at 0.79 eV; (+1/0) at 1.03 eV. That study's energy at a charge of +1 isn't plain r²SCAN's, whose self-interaction tends to spread a carrier. The trapped hole's energy is taken from its orbital, as calculated in the same structure without that carrier. Not all of that study's levels are settled.", "At a charge of 0, it has 6 O at 2.38 to 2.40 Å, where Ca had 6 O at 2.30 Å. At a charge of +2, it has 6 O at 2.36 to 2.50 Å, where Ca had 6 O at 2.30 Å, and one O atom has moved 1.2 Å off its site, and two O have formed a bond of 1.49 Å.", "With self-interaction taken out, the study in r²SCAN traps a hole 1.03 eV from the valence-band top, at a charge of +1. Methods can differ by half an eV or more on such a carrier, even on one structure."]}, "run_times": {"this_property": ["Our DFT code, r²SCAN single point (20 atoms, 36 k-points): 19 s on 4 vCPUs (AMD EPYC).", "Our DFT code, HSE06 single point with band energies (20 atoms, 36 k-points, bands at 6 k-points): 3.0 min on 16 vCPUs (AMD EPYC).", "Our DFT code, r²SCAN single point with band energies (20 atoms, 64 k-points, bands at 4 k-points): 29 s on 4 vCPUs (AMD EPYC).", "Our DFT code, r²SCAN DFPT Γ-point phonons, permittivity and Born charges with their ground state (20 atoms, 60 k-points, further k-points of its own for the field's response): 63 s on 16 vCPUs (AMD EPYC).", "pydefect, finite-size charge corrections, 20 runs: 2 to 3 s each on 4 vCPUs, summing to 41 s.", "Its runs, timed or not, include those on the perfect crystal, and the semilocal search for the defect's structures."]}}